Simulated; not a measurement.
{"formula": "YCuSe2", "space_group": "P3m1", "property": "dielectric response", "method": {"name": "r²SCAN perturbation theory, at 0 K", "program": "dft", "known_error": "In our tests against measurements, in r²SCAN, electronic permittivities over 5, in transition metals' compounds, were typically 16% too high (12 crystals), and static ones under 20 in those compounds were 13% off (10, mostly measured at room temperature)."}, "notes": ["In our tests on crystals that have gaps under 1.5 eV and no Pb or Bi, the electronic permittivity was up to 40% off.", "Our six compounds of Cu had electronic permittivities 15 to 38% too high.", "The indices and the reflectance, at normal incidence, hold well below the gap and above the vibrations, and the polarisability is by Clausius and Mossotti's relation. A single permittivity is a mean over directions, and the single index and the reflectance follow from the mean electronic permittivity. The principal indices are listed lowest first, and the birefringence is their spread.", "Tensors have x along a and y in the plane of a and b, and a Born tensor is that of the atom at its site's listed position, with a row for each direction of the field. An element's sites are numbered in the structure's order.", "The listed frequencies are harmonic, at Γ and transverse, with each degenerate set given once. Stability away from Γ wasn't calculated.", "The static permittivity is for a cell that keeps its shape, so it leaves out any part from a piezoelectric strain.", "The remaining notes are on the crystal's structure and ground state.", "r²SCAN puts Cu's and Ag's filled d levels too high, so such a compound's gap is typically 0.6 to 1.1 eV too narrow, and can close."], "caution": "Some of these results are doubtful; see the notes after them.", "structure": {"cell": {"a": 4.08, "c": 6.404}, "sites": [["Y", "1a", 0, 0, 0], ["Cu", "1b", "1/3", "2/3", 0.3844], ["Se", "1b", "1/3", "2/3", 0.7628], ["Se", "1c", "2/3", "1/3", 0.2737]], "relaxed_in": "r²SCAN", "starting_structure": "a calculated one from the Materials Project"}, "values": {"static_permittivity": 14.9, "electronic_permittivity": 8.57, "ionic_permittivity": 6.35, "refractive_index": 2.93, "principal_refractive_indices": [2.888, 2.947, 2.947], "birefringence": 0.059, "reflectance_below_the_gap": 0.241, "electronic_polarisability_Å3_per_formula_unit": 15.8, "static_permittivity_tensor": [[16.8, 0, 0], [0, 16.8, 0], [0, 0, 11.2]], "electronic_permittivity_tensor": [[8.69, 0, 0], [0, 8.69, 0], [0, 0, 8.34]], "born_charges_e": [{"site": "Y", "mean": 3.79, "tensor": [[4.23, 0, 0], [0, 4.23, 0], [0, 0, 2.91]]}, {"site": "Cu", "mean": 0.9, "tensor": [[0.86, 0, 0], [0, 0.86, 0], [0, 0, 0.99]]}, {"site": "Se1", "mean": -2.38, "tensor": [[-2.42, 0, 0], [0, -2.42, 0], [0, 0, -2.29]]}, {"site": "Se2", "mean": -2.32, "tensor": [[-2.67, 0, 0], [0, -2.67, 0], [0, 0, -1.61]]}], "infrared_active_frequencies_cm-1": [79, 134, 159, 163, 185, 221], "permittivity_that_each_adds": [0.3, 0.26, 1.65, 3.44, 0.12, 0.58], "other_optical_frequencies_cm-1": [], "highest_polar_longitudinal_frequency_cm-1": 246}, "ground_state": {"method": "r²SCAN", "program": "dft", "energy_above_hull_meV_per_atom": 12, "magnetic_order": "none"}, "notes_on_the_results": {"notes": ["The k-mesh may be coarse for the vibrations. It wasn't refined further, since a small error in their forces would change the static permittivity by under 4%.", "Of the 6.35 that the ions add to the mean permittivity, 3.44 comes from the vibration at 163 cm⁻¹ (kinetic energy 59% Se, 23% Cu and 18% Y), 1.65 from that at 159 cm⁻¹ (60% Se and 35% Y) and 0.58 from that at 221 cm⁻¹ (63% Se and 34% Y). The lowest vibration that adds 0.1 or more is at 79 cm⁻¹ (51% Cu, 30% Se and 18% Y), and adds 0.30. The polar vibrations' mean frequency, weighted by what each adds and taken over inverse squares, is 152 cm⁻¹.", "The lowest optical vibration's kinetic energy is 51% Cu, 30% Se and 18% Y, and the highest one's 63% Se and 34% Y.", "The remaining notes are on the crystal's structure and ground state.", "Another structure of this formula, one built by analogy with a form of CuScSe₂, in space group C2/m, lies 9 meV per atom below the crystal."]}, "run_times": {"this_property": ["r²SCAN DFPT Γ-point phonons, permittivity and Born charges with their ground state (4 atoms, 240 k-points, further k-points of its own for the field's response): 39 s on 4 vCPUs (AMD EPYC)."]}}